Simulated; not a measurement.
{"formula": "Sc2MgPd9", "space_group": "P4/mmm", "property": "relaxed structure and formation energy", "method": {"name": "r²SCAN", "program": "dft", "known_error": "On alloys and other crystals with few anions or none in our tests, it missed measured formation enthalpies by 0.05 eV per atom and volumes by 1.5% on average. Its competing phases and elements may have used any of our builds. Put on one zero, their energies agreed within 0.13 meV per atom in nine of ten, but about one magnetic run in fifty ended in another state."}, "notes": ["A learned potential took the relaxation's first steps, and DFT finished it. No distortion of lower symmetry was looked for, except any that an order of spins or orbitals brings, so the crystal may be unstable against one.", "The hull is built from a list of measured and predicted phases of these elements, in the same method. Most of those were relaxed by a learned potential and then loosely by DFT, which in a few left the potential's cell as it was.", "In our tests the cohesive energies of 22 transition metals missed by 0.4 eV per atom on average, and a compound carries its elements' errors in proportion.", "The states at the Fermi level are averaged over about 0.1 eV.", "A label such as Pd1 counts that element's sites, in the structure's order.", "The formation energy is relative to hcp Sc (ferromagnetic in r²SCAN, unlike the real metal; the moments lower that metal by about 40 meV per Sc atom), hcp Mg and fcc Pd (ferromagnetic in r²SCAN, unlike the real metal; the moments lower that metal by about 10 meV per Pd atom).", "Our list of phases has no other structure of this formula, so none was compared."], "values": {"formation_energy_eV_per_atom": -0.731, "energy_above_hull_meV_per_atom": 4, "cohesive_energy_eV_per_atom": 4.62, "band_gap_eV": 0.0, "states_at_fermi_level_per_eV_per_atom": 0.76, "unenhanced_sommerfeld_coefficient_mJ_per_K2_per_mol_of_atoms": 1.79, "density_g_per_cm3": 9.55, "volume_Å3_per_atom": 15.54, "magnetic_order": "none", "dimensions_of_bonding": 3, "is_polar": false, "nearest_neighbours_Å": {"Mg–Pd": 2.79, "Pd–Pd": 2.79, "Sc–Pd": 2.79}, "neighbours": {"Sc": "12 Pd (4 at 2.79, 4 at 2.80 and 4 at 2.83 Å) [cuboctahedron]", "Mg": "12 Pd (8 at 2.79 and 4 at 2.80 Å) [cuboctahedron]", "Pd1": "8 Pd at 2.79 Å and 4 Mg at 2.80 Å [cuboctahedron]", "Pd2": "8 Pd at 2.80 Å and 4 Sc at 2.83 Å [cuboctahedron]", "Pd3": "8 Pd (4 at 2.80 and 4 at 2.81 Å) and 4 Sc at 2.80 Å [cuboctahedron]", "Pd4": "2 Sc at 2.79 Å, 2 Mg at 2.79 Å and 8 Pd (2 at 2.79, 4 at 2.80 and 2 at 2.81 Å) [cuboctahedron]"}, "shortest_distances_of_other_pairs_Å": {"Sc–Mg": 3.93, "Sc–Sc": 3.96, "Mg–Mg": 3.96}, "lowest_mixture_of_other_formulas": [{"formula": "ScPd3", "space_group": "Pm-3m", "share_of_atoms": 0.667, "formation_energy_eV_per_atom": -0.867, "structure_is_from": "the Materials Project"}, {"formula": "MgPd3", "space_group": "I4/mmm", "share_of_atoms": 0.333, "formation_energy_eV_per_atom": -0.471, "structure_is_from": "the Materials Project"}], "energy_above_that_mixture_meV_per_atom": 4}, "structure": {"cell": {"a": 3.959, "c": 11.894}, "sites": [["Sc", "2g", 0, 0, 0.3304], ["Mg", "1a", 0, 0, 0], ["Pd", "1c", 0.5, 0.5, 0], ["Pd", "2e", 0, 0.5, 0.5], ["Pd", "2h", 0.5, 0.5, 0.3336], ["Pd", "4i", 0, 0.5, 0.1656]], "relaxed_in": "r²SCAN", "before_relaxation": {"source": "a calculated one from the Alexandria database", "space_group": "P4/mmm", "cell": {"a": 3.996, "c": 11.988}, "sites": [["Sc", "2g", 0, 0, 0.3301], ["Mg", "1a", 0, 0, 0], ["Pd", "1c", 0.5, 0.5, 0], ["Pd", "2e", 0, 0.5, 0.5], ["Pd", "2h", 0.5, 0.5, 0.3335], ["Pd", "4i", 0, 0.5, 0.1655]]}}, "notes_on_the_results": {"notes": ["The relaxed crystal is itself among the listed phases, one from Alexandria.", "No lower state came from starting with parallel or opposed spins."]}, "run_times": {"relaxation_and_ground_state": ["The learned potential PET-MAD, first guess at the structure, which DFT may not use (12 atoms): 12 s on 4 vCPUs (AMD EPYC).", "r²SCAN single point, 10 runs (12 atoms): from 11 s (196 k-points, light settings) to 35 s (243 k-points, spin-polarised, light settings) on 4 vCPUs (AMD EPYC), summing to 3.7 min.", "r²SCAN single point, 2 runs (spin-polarised, light settings): 13 s (12 atoms, 243 k-points) and 16 s (24 atoms, 98 k-points) on 16 vCPUs (AMD EPYC).", "r²SCAN relaxation (12 atoms, 196 k-points, 5 steps): 10 s on 16 vCPUs (AMD EPYC).", "r²SCAN single point with band energies (12 atoms, 256 k-points, bands at 126 k-points): 13 s on 16 vCPUs (AMD EPYC).", "Together these used 29 vCPU-minutes."]}}